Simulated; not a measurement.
{"material": "amorphous Hf₇₁Ta₁₂Al₁₀Zr₇ oxide", "nominal_atomic_percent": {"Al": 3.32, "Hf": 23.59, "O": 66.78, "Ta": 3.99, "Zr": 2.33}, "how_its_cells_were_made": "The learned potential PET-MAD-S 1.6 cooled 6 melts of about 100 atoms (starting temperature 4200 to 4500 K) at 93 to 98 K/ps, with its pressure corrected to DFT's, to 45% of their starting temperature, and then to 300 K in a few ps. VASP, in r²SCAN+rVV10 without spin, then relaxed each glass's atoms and volume at 0 K. Springs kept the hot anions from pairing. So fast a quench leaves more disorder than a real glass has, and the composition may really crystallise or unmix.", "cell": "Number 3 of 6. One cell's values scatter about the glass's.", "atoms_in_the_cell": {"Al": 4, "Hf": 23, "O": 66, "Ta": 4, "Zr": 2}, "structure": {"method": "A learned potential's quench, last relaxed in r²SCAN+rVV10 by our DFT code.", "cubic_cell_side_angstrom": 10.616, "positions_angstrom": {"Al": [[5.17, 4.19, 0.13], [9.76, 4.89, 9.82], [2.4, 0.97, 4.74], [3.08, 3.81, 2.11]], "Hf": [[5.3, 3.89, 7.78], [8.4, 10.51, 1.31], [2.02, 6.28, 4.14], [1.49, 6.27, 7.47], [7.11, 4.05, 4.74], [4.76, 10.02, 6.65], [5.44, 8.9, 1.12], [3.23, 1.0, 9.74], [9.89, 7.79, 5.0], [1.4, 9.41, 6.89], [10.46, 7.21, 1.95], [0.36, 2.05, 0.72], [2.81, 6.82, 0.4], [3.12, 3.69, 5.58], [6.25, 0.85, 9.41], [6.87, 9.25, 4.26], [4.8, 7.1, 8.49], [7.16, 6.2, 2.58], [5.0, 6.57, 4.97], [0.43, 9.5, 9.73], [7.78, 6.3, 7.07], [9.76, 0.88, 4.37], [7.99, 3.12, 1.65]], "O": [[5.59, 5.98, 6.98], [9.54, 3.46, 0.24], [1.61, 2.08, 5.97], [9.76, 2.97, 7.99], [6.79, 7.17, 0.81], [8.56, 10.24, 3.43], [7.07, 9.58, 10.58], [7.57, 4.21, 6.84], [4.58, 7.67, 10.39], [1.1, 7.98, 0.31], [8.58, 0.6, 6.12], [1.53, 2.25, 9.61], [9.19, 8.6, 0.95], [6.4, 10.02, 7.88], [8.12, 8.55, 5.88], [3.51, 0.01, 3.28], [8.63, 7.55, 3.25], [9.7, 6.58, 6.62], [0.95, 8.0, 8.26], [3.36, 8.6, 1.59], [4.7, 10.6, 0.07], [2.93, 6.32, 8.97], [3.32, 3.52, 7.64], [5.64, 5.26, 3.49], [9.26, 8.58, 9.05], [1.32, 7.57, 5.75], [3.81, 2.03, 4.59], [5.6, 8.4, 5.61], [7.27, 6.09, 5.04], [6.46, 2.25, 7.78], [9.94, 0.32, 0.11], [5.22, 3.82, 5.68], [3.77, 8.46, 7.47], [3.74, 4.94, 0.89], [6.15, 10.44, 2.45], [10.51, 10.37, 7.88], [3.54, 7.42, 3.9], [0.02, 6.3, 3.82], [1.7, 6.22, 2.0], [7.3, 1.52, 0.57], [0.76, 8.73, 3.0], [2.8, 4.44, 3.72], [1.58, 3.08, 1.71], [1.22, 4.56, 6.3], [1.79, 0.27, 0.79], [8.24, 0.93, 8.63], [4.93, 2.65, 9.84], [2.14, 10.2, 8.87], [5.98, 7.94, 3.03], [8.3, 4.56, 3.07], [5.78, 0.26, 4.96], [9.46, 1.7, 2.31], [5.42, 5.17, 9.3], [0.62, 4.96, 8.87], [1.08, 0.71, 3.59], [6.69, 2.47, 3.33], [4.35, 0.8, 8.14], [4.31, 2.49, 2.03], [2.88, 10.33, 5.85], [10.56, 9.74, 5.39], [8.46, 5.74, 9.0], [6.94, 7.58, 8.56], [3.27, 5.81, 5.89], [9.44, 6.13, 0.52], [8.74, 2.71, 5.16], [6.66, 4.45, 1.03]], "Ta": [[2.13, 9.83, 2.33], [8.3, 2.28, 7.12], [8.17, 7.44, 10.14], [5.15, 1.34, 3.28]], "Zr": [[1.12, 3.11, 7.75], [8.45, 9.77, 7.59]]}}, "density": {"method": "The volume that VASP's r²SCAN+rVV10 gave after the learned potential's quench.", "known_error": "It was 4% from the measured density (root mean square) in 45 oxide glasses and dense films.", "g_per_cm3": 8.57}, "thermal_conductivity": {"method": "Calculated by the harmonic theory of Allen and Feldman, in r²SCAN+rVV10 without spin, by our plane-wave PAW DFT code. That relaxed the cell's atoms again at its volume, to 0.003 eV/Å, and found its force constants by perturbation theory, at 500 eV and Γ. They were interpolated to 4×4×4 wavevectors, with the long-ranged forces of the Born charges. A mode's diffusivity sums its couplings to the others by the heat flux, and we gave that sum's delta function a Gaussian's standard deviation of 1.2 meV, which is four spacings of the lower half of the modes. The modes have Bose–Einstein statistics, and the structure is frozen at every temperature. Anharmonicity, the long free paths of sound waves, any electrons' heat and a film's interfaces are left out.", "known_error": "It usually reads low, and it failed its check on films. For about 55 bulk oxide glasses at room temperature, it gave a median 0.8 of the measured value, and 0.65 to 1.1 for eight in ten. About a quarter of those were measured as diffusivities, which we multiplied by our own heat capacities. For 19 oxide and nitride films the median was 0.8 too, but that range was 0.5 to 1.6, and it predicted the changes between one laboratory's films no better than assuming none. In–Zn and In–Ga–Zn oxides read 0.45 to 0.75, and no oxide of Hf or Zr could be checked. Other temperatures are nearly unchecked, and the cold values can be much lower still, as Si₃N₄'s was at 100 K.", "at_300_k_w_per_m_k": 0.838, "along_x_y_and_z_at_300_k_w_per_m_k": [0.868, 0.787, 0.859], "by_temperature_w_per_m_k": {"100 K": 0.401, "150 K": 0.557, "200 K": 0.679, "250 K": 0.771, "300 K": 0.838, "400 K": 0.923, "500 K": 0.971, "600 K": 1.0}}, "dielectric_response": {"method": "Perturbation theory in r²SCAN+rVV10 by our DFT code, on a shifted 2×2×2 mesh, with the ions' part from the harmonic modes at Γ. One soft mode can dominate that part in a cell.", "known_error": "These weren't themselves checked against measurements. In 356 oxide cells both constants were a median 2% above those of a method in VASP, whose static constant erred by about 25% against measured oxides. That one was 1.6 to 1.8 times too high for five of nine films with much La or Zr, and only 0.4 to 0.6 of the four highest measured constants, those of Nb₂O₅, SrTa₂O₆, LaLuO₃ and a bismuth borate.", "electronic_dielectric_constant": 4.29, "static_dielectric_constant": 19.7, "mean_born_charges_e": {"Al": 3.17, "Hf": 4.94, "O": -2.43, "Ta": 5.78, "Zr": 5.33}}, "run_times": ["r²SCAN+rVV10 relaxation, perturbation theory with a field and Allen–Feldman sums in our DFT code (99 atoms): 840 s on 16 vCPUs (AMD EPYC)."]}